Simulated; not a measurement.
{"formula": "Ag2HgI4", "space_group": "P-42m", "property": "point defect", "of": {"defect": "La on Hg's site"}, "method": {"name": "r²SCAN+rVV10 supercell at one k-point, searched from several starting structures in PBEsol, corrected for its size, and set against HSE06's band edges", "program": "VASP 6.6.1, with our DFT code for the band edges and the permittivity, and pydefect 0.10.1 for the correction"}, "notes": ["Charges from +1 to −1 were calculated, in a supercell of 56 atoms whose images lie 12.7 Å apart. There, at one mean-value k-point, away from Γ, VASP relaxed 13 defect structures with PBEsol, and then, with r²SCAN+rVV10, the best at each charge that the defect held. A relaxation stops, often at its first step in the second functional, once it is predicted to gain under 4 meV more in the first or 8 meV in the second, and that gain is counted. One that runs out of steps may have up to 50 meV left. The size correction (after Kumagai and Oba) uses a static permittivity of 8.7 to 9.2 by axis.", "Where La has a partly filled d or f shell, its levels are less sure, since r²SCAN misplaces such a shell.", "Only the nearest neighbours are listed, so longer bonds may be left out.", "The remaining notes are on the crystal's structure and ground state.", "r²SCAN+rVV10 puts Cu's and Ag's filled d levels too high, so such a compound's gap is typically 1 to 2 eV too narrow, and can close.", "With spin–orbit coupling a gap in r²SCAN+rVV10 is usually too narrow, so it needn't be nearer the real one than the gap without."], "caution": "Some of these results are doubtful; see the notes after them.", "structure": {"cell": {"a": 6.369, "c": 6.322}, "sites": [["Ag", "2e", 0.5, 0, 0], ["Hg", "1b", 0.5, 0.5, 0.5], ["I", "4n", 0.2319, 0.2319, 0.2668]], "relaxed_in": "r²SCAN+rVV10", "starting_structure": "a calculated one from the Materials Project"}, "values": {"stable_charges": null, "transition_levels": null, "formation_energy_with_fermi_level_at_valence_band_top_eV": null, "formation_energy_with_fermi_level_in_mid_gap_eV": null}, "ground_state": {"method": "r²SCAN+rVV10", "program": "our DFT code", "energy_above_hull_meV_per_atom": 9, "magnetic_order": "none"}, "notes_on_the_results": {"notes": ["The band edges are HSE06's, by our DFT code, 2.0 eV apart. Aligned by the mean electrostatic potential, HSE06's valence-band top lies 0.41 eV below r²SCAN+rVV10's, and its conduction-band bottom 0.28 eV above r²SCAN+rVV10's, whose gap is 1.34 eV with the supercell's settings. These values leave out spin–orbit coupling, which narrows the ground state's gap by 0.22 eV. Unless it is said below, a deep level stays put while those edges move, so its depth changes by that edge's shift.", "The defect's levels aren't settled, since at a charge of −1 the whole cell rearranged. Started from the same rearrangement, the perfect supercell gains nothing that matters in PBEsol, so the rearrangement is the defect's own, and reaches too far for this cell.", "The study goes on without counting those runs of the defect, so none of the numbers below is settled. That leaves no calculated state at a charge of −1, though one there may be stable. It may lie far lower, so any formation energy below may be far too high, and any charge beyond those that were calculated is a guess. As the Fermi level rises through the gap, the defect's charge goes from +1 to 0. (+1/0) lies 1.58 eV above the valence-band top and 0.45 eV below the conduction-band bottom: its electron traps itself on and around one Hg (one with 4 I neighbours). That comes from the closed shell's own orbital, counted from the band edge, which avoids the self-interaction that spreads such a carrier. This level moves with that edge, so HSE06's shift is no part of its depth. In our tests an electron that spreads this far over its neighbours came out up to 1 eV deeper than in HSE06, where that charge often wasn't stable.", "At a charge of +1, it has 7 I at 3.09 to 3.71 Å and 2 Ag at 3.57 Å, where Hg had 4 I at 2.83 Å, and lies 1.6 Å off the site, and one I atom has moved 1.0 Å towards the defect's site. At a charge of 0 the defect has the trapped electron. 37% of its orbital is on one Hg, with 43% in all on three I nearby. The Hg's 4 bonds to I, of 2.79 to 3.02 Å, lengthen by between 0.21 and 0.29 Å.", "Formation energy, not settled: 1.25 eV with the Fermi level in mid-gap (0.23 eV at the valence-band top and 1.81 eV at the conduction-band bottom), with chemical potentials, counted from the elements at 0 K, of −5.87 eV for La and −0.18 eV for Hg, in equilibrium with solid HgI₂ from the Materials Project, solid HgI from the Materials Project and solid LaI₃ from the Materials Project. By these energies the crystal can't form from I₂ at 1000 K and 1 bar (−1.06 eV for I), so, of the growths that its competing phases allow, the one that needs the least of that gas is taken, whether or not it is the best. These energies put the crystal 9 meV per atom above its competing phases of other formulas, which is within the functional's error, so it is taken as level with them, which narrows the chemical potentials' range or fixes them.", "At a charge of 0 the defect can capture a hole from the valence-band top, which frees 1.58 eV. Its luminescence isn't settled, since its levels aren't, so these numbers are only for information. The atoms then move, by 8.0 amu^½ Å in mass-weighted distance, and give 0.54 eV to phonons, so the emission peaks at 1.04 eV. Of that relaxation, 0.10 eV is the correction for the cell's size, mostly for the ions' polarisation beyond it. The motion and its forces are only those within the cell. By the forces that set off that motion, the phonons' mean energy is 11 meV, and so the Huang–Rhys factor is 50. That makes the band 0.18 eV wide at half its height in the cold, and 0.40 eV at 300 K. The two states' parabolas cross 0.50 eV up, which is the classical barrier to capture without light. Any error in HSE06's gap passes into these energies.", "These further numbers aren't settled. A state at a charge of −1 isn't counted, since the whole cell rearranged. If it is counted, then by r²SCAN+rVV10's own states, at +1, 0 and −1, without the trapped one, (+1/−1) lies 0.39 eV below the conduction-band bottom.", "Another form of this crystal is 4 meV per atom lower, so this one may be unstable to a distortion that this supercell can't hold."], "on_the_method": {"known_error": "Twenty donors' levels were 0.15 eV from measured ones on average, but the seven deeper than 0.1 eV were 0.4 off and the worst 1.4; formation energies were 0.5 eV off for Schottky and Frenkel pairs, nearly all in halides, and a like calculation of neutral oxygen vacancies was 0.8 eV off."}}, "run_times": {"this_property": ["Our DFT code, r²SCAN single point, 2 runs (7 atoms): 8 s (36 k-points) and 16 s (150 k-points) on 4 vCPUs (AMD EPYC).", "Our DFT code, r²SCAN single point with band energies, 2 runs (7 atoms, 36 k-points): 8 s (bands at 3 k-points) and 19 s (bands at 46 k-points) on 4 vCPUs (AMD EPYC).", "Our DFT code, HSE06 single point with band energies (7 atoms, 54 k-points, bands at 2 k-points): 78 s on 16 vCPUs (Intel Xeon).", "Our DFT code, r²SCAN single point with band energies (7 atoms, 5×5×5 k-mesh, bands at 4 k-points): 14 s on 4 vCPUs (Intel Xeon).", "Our DFT code, r²SCAN DFPT Γ-point phonons, permittivity and Born charges with their ground state (7 atoms, 5×5×5 k-mesh, further k-points of its own for the field's response): 60 s on 16 vCPUs (Intel Xeon).", "pydefect, finite-size charge corrections, 18 runs: 2 to 4 s each on 4 vCPUs, summing to 45 s.", "Its runs, timed or not, include those on the perfect crystal, and any on an element, but not those behind its hull of competing phases."]}}